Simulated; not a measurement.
{"formula": "RbCrW2O8", "space_group": "P-3m1", "property": "refractive index and optical absorption", "method": {"name": "r²SCAN+U by independent particles, moved to HSE06's gap, without excitons, local fields, phonons or spin–orbit coupling", "program": "dft", "known_error": "We have no test on magnets, and in our tests on 54 other crystals with direct gaps over 1.2 eV, it missed the refractive index measured below the gap by 3% on average."}, "notes": ["In a magnet one shift for all transitions is crude, and those within an ion's own shell, which colour many such crystals, are missing. If p, d or f levels of W form a band edge, spin–orbit coupling mixes them, which can brighten a weak or forbidden transition, though not one that parity forbids, and can shrink the spread between polarisations.", "The onsets share the error of HSE06's gap. In our tests on 44 magnetic insulators of 3d metals, HSE06 missed the measured gap, mostly an edge of absorption, by 0.7 eV on average, and was usually too wide.", "The remaining notes are on the crystal's structure and ground state.", "In our tests on oxides, the gap in r²SCAN with a U missed measured ones by 0.5 eV on average, and was about as often too wide as too narrow.", "r²SCAN+U can choose the wrong magnetic order, or give one to a crystal that really has none."], "caution": "Some of these results are doubtful; see the notes after them.", "values": {"refractive_index_at_long_wavelengths": 1.81, "electronic_permittivity": 3.28, "refractive_index_at_589_nm": 1.85, "refractive_index_at_589_nm_by_polarisation": {"across c": 1.84, "along c": 1.85}, "birefringence_at_long_wavelengths": 0.011, "birefringence_at_589_nm": 0.008, "abbe_number": 34, "onset_of_direct_absorption_at_1_per_μm_eV": 4.9, "onset_above_band_gap_eV": 0.22, "onset_of_direct_absorption_at_10_per_μm_eV": 5.53, "direct_absorption_at_589_nm_per_μm": 0, "efficiency_of_an_ideal_solar_cell_0.5_μm_thick_by_direct_absorption_percent": 0.0}, "structure": {"cell": {"a": 5.687, "c": 7.431}, "sites": [["Rb", "1a", 0, 0, 0], ["Cr", "1b", 0, 0, 0.5], ["W", "2d", "1/3", "2/3", 0.2705], ["O", "2d", "1/3", "2/3", 0.0362], ["O", "6i", 0.1608, 0.8392, 0.3446]], "relaxed_in": "r²SCAN+U (U = 1 eV on Cr and 3 eV on W)", "starting_structure": "a calculated one from the Open Quantum Materials Database"}, "ground_state": {"method": "r²SCAN+U", "program": "dft", "energy_above_hull_meV_per_atom": 34, "magnetic_order": "antiferromagnetic"}, "notes_on_the_results": {"notes": ["Every transition is moved up by 1.32 eV, which makes the least direct gap 4.82 eV, as in HSE06. The band gap in HSE06 is 4.68 eV, and without phonons nothing is absorbed between the two.", "The transition across r²SCAN+U's least direct gap is forbidden or nearly so: its Kane energy 2|p|²/m is under 0.01 eV. The first transition at that point whose mean Kane energy is 1 eV or more lies 1.28 eV higher.", "Some polarisation reaches 1 per μm at 4.89 eV, and at 5.47 eV all of them do, a spread of 0.58 eV. By axis, it is first reached at 4.89 eV across c and 5.46 eV along c.", "Up to 12 eV, the mean ε₂, smoothed by 0.1 eV, has 5 peaks, of which the lowest in energy and the most prominent are 0.33 at 5.0 eV, 4.7 at 7.2 eV, 4.2 at 9.8 eV and 3.2 at 11.5 eV.", "The order of its spins splits polarisations that the given structure makes alike, so the spread of the onsets is unsure, and the birefringence may owe something to that order."]}, "run_times": {"this_property": ["HSE06 single point with band energies (24 atoms, 16 k-points, bands at 5 k-points, spin-polarised): 42 s on 16 vCPUs (AMD EPYC).", "r²SCAN+U single point with independent-particle optics (24 atoms, 144 k-points, 213 bands, k·p interpolation between the k-points, spin-polarised): 8.4 min on 16 vCPUs (AMD EPYC).", "r²SCAN+U single point with independent-particle optics (24 atoms, 144 k-points, 1 k-point for the optics, 71 empty bands, spin-polarised): 36 s on 16 vCPUs (AMD EPYC).", "Together these used 2.6 vCPU-hours."]}}